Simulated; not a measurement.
{"formula": "TaNbCTe2", "space_group": "P3m1", "property": "electric field gradients and quadrupole couplings", "method": {"name": "r²SCAN+rVV10", "program": "dft", "known_error": "In our tests on 74 crystals, 83 quadrupole couplings of various elements lay typically 10% from the measured ones, and within 25% four times in five, though small ones can be far off."}, "notes": ["The gradients are for atoms at rest. Vzz is the tensor's principal value of largest size. A coupling is the size of eQVzz/h, for the isotope's tabulated quadrupole moment Q (Stone, IAEA, INDC(NDS)-0833, 2021). A site's number counts its element's sites in the structure's order.", "Spin–orbit coupling is left out, which can move the gradients at and beside Ta and Te. In our tests it moved some heavy elements' by next to nothing, and Bi's in Bi₂Se₃ by over half."], "caution": "Some of these results are doubtful; see the notes after them.", "structure": {"cell": {"a": 3.419, "c": 9.775}, "sites": [["Ta", "1a", 0, 0, 0], ["Nb", "1b", "1/3", "2/3", 0.2261], ["C", "1c", "2/3", "1/3", 0.1091], ["Te", "1a", 0, 0, 0.4326], ["Te", "1b", "1/3", "2/3", 0.7943]], "relaxed_in": "r²SCAN+rVV10", "starting_structure": "a calculated one from the Open Quantum Materials Database"}, "values": {"sites": {"Ta": {"Vzz_1e21_V_per_m2": -3.24, "asymmetry": 0.0, "isotope": "181Ta", "quadrupole_coupling_size_MHz": 249, "highest_NQR_line_MHz": 53.3}, "Nb": {"Vzz_1e21_V_per_m2": -1.18, "asymmetry": 0.0, "Vzz_axis": "along c", "isotope": "93Nb", "quadrupole_coupling_size_MHz": 9.13, "highest_NQR_line_MHz": 1.52}, "C": {"Vzz_1e21_V_per_m2": 0.07, "asymmetry": 0.0}, "Te1": {"Vzz_1e21_V_per_m2": -19.2, "asymmetry": 0.0}, "Te2": {"Vzz_1e21_V_per_m2": -14.3, "asymmetry": 0.0}}}, "ground_state": {"method": "r²SCAN+rVV10", "program": "dft", "energy_above_hull_meV_per_atom": 25, "magnetic_order": "none"}, "notes_on_the_results": {"notes": ["By Löwdin's projections, Nb's d orbitals hold 4.19 electrons, and dxy + dx²−y² − (dxz + dyz)/2 − dz² is −0.03, with z along the axis of Vzz. These counts move charge from anions to cations, so they compare only between sites with like neighbours, and to about 0.03 electron. A positive imbalance makes Vzz more positive, but uneven p orbitals, which aren't counted, often outweigh it.", "At Ta, C, Te1 and Te2, a coarser mesh of k-points may change the gradient by up to a quarter, or by 0.04 × 10²¹ V/m² where it is small."]}, "run_times": {"this_property": ["r²SCAN+rVV10 single point with electric field gradients, 2 runs (5 atoms): 12 s (2,541 k-points) and 18 s (4,608 k-points) on 16 vCPUs (AMD EPYC).", "r²SCAN+rVV10 single point (5 atoms, 900 k-points): 24 s on 4 vCPUs (AMD EPYC).", "Together these used 9.6 vCPU-minutes."]}}